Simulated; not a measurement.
{"formula": "Sc1.5Gd0.5O3", "space_group": "Ia-3", "property": "random alloy", "of": {"alloy": "(Sc1-xGdx)2O3", "x": 0.25}, "method": {"name": "r²SCAN on a special quasirandom cell of 40 atoms, at 0 K and without the entropy of mixing; the gap is HSE06's without spin–orbit coupling, from that cell's highest filled level to its lowest empty one", "program": "The DFT code, and icet 4.0 for the arrangement"}, "notes": ["The gap is that of one small arrangement, whose outermost levels may lie on a few atoms, so it can differ in a larger cell.", "r²SCAN can choose the wrong magnetic order for an end member, or give one to a crystal that really has none.", "The cell holds only 4 Gd atoms, so it is a rough stand-in for a random alloy.", "The distances are means over each shared site's 6 nearest atoms.", "Gd is spread evenly over 2 kinds of site, though real atoms may prefer one.", "Our list of phases has no other structure of this formula, so none was compared."], "values": {"band_gap_eV": 5.65, "mixing_energy_meV_per_atom": 33.1, "interaction_parameter_eV_per_shared_site": 0.441, "formation_energy_eV_per_atom": -3.79, "net_spin_moment_μB_per_atom": 0.0, "mean_sizes_of_spin_moments_in_atomic_spheres_μB": {"Gd": 6.82}, "density_g_per_cm3": 5.03, "volume_Å3_per_atom": 12.81, "volume_above_vegards_law_percent": 0.1, "mean_nearest_neighbour_distances_Å": {"Sc–O": 2.14, "Gd–O": 2.28}}, "structure": {"cell": {"a": 10.081}, "sites": [[{"Sc": 0.75, "Gd": 0.25}, "8a", 0, 0, 0], [{"Sc": 0.75, "Gd": 0.25}, "24d", 0.284, 0, 0.25], ["O", "48e", 0.0969, 0.1416, 0.6303]], "relaxed_in": "r²SCAN", "starting_structure": "one between the relaxed Sc2O3 and Gd2O3, both begun in the structure of Sc2O3, which is a measured one from the Crystallography Open Database"}, "ground_state": {"method": "r²SCAN", "program": "dft", "energy_above_hull_meV_per_atom": 39}, "notes_on_the_results": {"notes": ["Among measured and predicted phases the hull is of Sc2O3 (Ia-3) and GdScO3 (Pnma), and lies 6 meV per atom below the end members in this structure, from which the mixing energy is taken.", "The cell's spins were started in the ferrimagnetic order that was found for Gd2O3. No other start was tried, so a lower state may exist, and a real alloy's spins may be disordered. The mixing energy is taken from each end member's own lowest state, which for Sc2O3 has no moments.", "The structure is the supercell's average, in Sc2O3's symmetry, and the atoms lie up to 0.22 Å from its sites. A learned potential took the relaxation's first steps, and DFT finished it.", "The formation energy is relative to hcp Sc (ferromagnetic in r²SCAN, unlike the real metal; the moments lower it by about 40 meV per atom), ferromagnetic hcp Gd and O₂ molecules."], "on_the_method": {"known_error": "In our tests on crystals other than halides to which it gave 4 to 6 eV, HSE06 missed 14 measured band gaps by 0.4 eV on average, nearly always too narrow, and 28 edges of absorption by as much, either way."}}, "run_times": {"this_property": ["The learned potential PET-MAD, first guess at the structure, which DFT may not use (40 atoms): 12 s on 4 vCPUs (AMD EPYC).", "r²SCAN single point, 2 runs (40 atoms, spin-polarised): 25 s (3×3×3 k-mesh) and 75 s (16 k-points, light settings) on 4 vCPUs.", "r²SCAN single point, 60 runs: from 10 s (40 atoms, 5×5×5 k-mesh) to 8.6 min (80 atoms, 2×2×2 k-mesh, spin-polarised, light settings) on 16 vCPUs, summing to 92 min.", "r²SCAN relaxation, 3 runs (40 atoms, 3×3×3 k-mesh): from 12 s (4 steps) to 3.0 min (spin-polarised, 5 steps) on 16 vCPUs, summing to 6.1 min.", "r²SCAN single point with band energies, 5 runs (40 atoms): from 8 s (3×3×3 k-mesh, bands at 25 k-points) to 9.2 min (96 k-points, bands at 8 k-points, spin-polarised) on 16 vCPUs, summing to 25 min.", "r²SCAN single point with band energies (40 atoms, 3×3×3 k-mesh, bands at 2 k-points): 10 s on 4 vCPUs (AMD EPYC).", "The learned potential PET-OMat, first guess at the structure, which DFT may not use (40 atoms): 8 s on 4 vCPUs (Intel Xeon).", "The learned potential PET-OMat, relaxations of the shaken end members, with the choice of their supercell (40 atoms): 21 s on 4 vCPUs (Intel Xeon).", "icet and the learned potential PET-OMat, search for a special quasirandom structure, and its relaxation to start DFT from (40 atoms): 23 s on 4 vCPUs (Intel Xeon).", "HSE06 single point with band energies (40 atoms, 18 k-points, bands at 1 k-point, spin-polarised): 7.3 min on 32 vCPUs (AMD EPYC).", "Together these used 37 vCPU-hours.", "Its runs, timed or not, include those on its pure end members."]}}